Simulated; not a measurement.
{"material": "amorphous P₂O₅ on SiGe", "family": "amorphous insulators on silicon, germanium and other cubic channels", "design": {"channel": "SiGe", "host": "P", "guest": null, "share": 0.4, "nitrogen": 0}, "what": "one periodic stack of amorphous P₂O₅ and SiGe(001), with two interfaces", "formula": "Ge44O106P36Si44", "method": "A stack is periodic, with two abrupt interfaces on SiGe(001), and has no native oxide, interlayer, hydrogen or fixed charge. The insulator has just enough extra anions to take the electrons of the faces' cut bonds. The channel is an unstrained, ordered cell of eight atoms, and not a random alloy. The insulator was melted and quenched between the faces by the learned potential PET-MAD, with every mass set to 25 u, under restraints that keep the channel whole, its back bonds free of anions, the anions apart and the film unpolarised. Then r²SCAN relaxed it for up to about eight steps at one k-point, with the channel's inner planes held, and lined up the two sides by the potentials at their atoms. The insulator's edges are medians over 6 cells of the glass alone, which PET-MAD quenched and r²SCAN relaxed. They are from PBE0 with 1/ε∞ of exact exchange, in one snapshot of PET-MAD's zero-point and 300 K vibrations. The channel's edges are HSE06's at r²SCAN's lattice, with the valence edge raised as spin–orbit coupling raises r²SCAN's. The code is our DFT code, but for the channel's lattice and spin–orbit shift and the glass's ε∞, which are VASP's.", "check_against_measurements": {"summary": "This method failed its check, against internal photoemission from one group on 12 channels and photoemission from seven groups on silicon. Between channels, a change in the insulator's conduction edge over the channel's valence edge was 0.68 eV off (root mean square), where 0.5 was allowed and predicting no change gives 0.70. A change of insulator was 0.69 eV off for electrons, against 0.64, and 0.87 for holes, against 0.92. Without silica, both were about twice as far off as predicting no change. Against internal photoemission, the conduction edges of insulators other than silica lay 0.5 eV too low on silicon, on average, and 0.5 eV too high on germanium. Barriers for holes were 0.7 eV too high on average, and Al₂O₃'s and HfO₂'s on silicon 0.9 to 2.3 eV too high. Nine of the alloy channels weren't compared, SiGe among them. The channel's gap, which the barrier for electrons subtracts, is unchecked, as are the density, the permittivity and the bonds.", "properties": {}}, "caveats": ["The potential feels no long-range field, and it sets where the ions near the interface end up, and so the interface's dipole. Melting eight pairs again in r²SCAN moved their mean barriers by up to 0.7 eV, and the standard errors leave that out.", "A stack has a gap if r²SCAN gives it over 0.3 eV at its one k-point. The others are averaged in, and the mean is unsound if they are the majority.", "By our own rule, a cell is partly crystallised if its cations' strongest Bragg peak is over half a perfect crystal's. Glassy ones have 0.15 to 0.4 of it, and some lie between.", "The hybrid's gaps of these glasses can miss those of real films by about 2 eV either way. Silica's is 9.9 eV against a measured 8.9 (Afanas'ev and Stesmans, 2000)."], "this_stack": {"electron_barrier_ev": 4.088, "hole_barrier_ev": 3.94, "r2scan_gap_at_one_k_point_ev": 0.091}, "mean_of_all_stacks": {"electron_barrier_ev": 3.925, "hole_barrier_ev": 4.102, "percent_with_a_gap": 50.0}, "partly_crystallised": false, "strongest_bragg_peak_of_the_cations": 0.243, "mean_atom_of_the_channel_faces": {"bonds_to_insulator_anions": 2.312, "bonds_to_insulator_cations": 0.062, "bonds_along_the_face": 0.0, "share_with_under_four_bonds": 0.062}, "largest_force_left_ev_angstrom": 0.134, "quench_ps": 14.7, "structure_from_learned_potential": {"lattice_angstrom": [[11.106, 0.0, 0.0], [0.0, 11.106, 0.0], [0.0, 0.0, 35.534]], "sites_fractional": [["Si", 0.0806, 0.9658, 0.4106], ["Ge", 0.2386, 0.2044, 0.3882], ["Si", 0.0447, 0.5108, 0.3911], ["Ge", 0.2203, 0.7471, 0.3965], ["Si", 0.6007, 0.0161, 0.3983], ["Ge", 0.7533, 0.2472, 0.3827], ["Si", 0.5268, 0.5415, 0.3919], ["Ge", 0.7481, 0.7295, 0.3837], ["Si", 0.1332, 0.365, 0.3518], ["Ge", 0.4007, 0.0992, 0.3538], ["Si", 0.1108, 0.8844, 0.3494], ["Ge", 0.3742, 0.6327, 0.3531], ["Si", 0.6202, 0.3889, 0.3523], ["Ge", 0.9036, 0.1101, 0.3535], ["Si", 0.6349, 0.8798, 0.349], ["Ge", 0.8949, 0.6091, 0.3515], ["Si", 0.0037, 0.2502, 0.3127], ["Ge", 0.25, 0.0033, 0.313], ["Si", 0.001, 0.7492, 0.3124], ["Ge", 0.2519, 0.5007, 0.3135], ["Si", 0.5003, 0.2514, 0.3145], ["Ge", 0.7576, 0.0103, 0.3119], ["Si", 0.502, 0.7534, 0.3134], ["Ge", 0.7493, 0.5017, 0.3122], ["Si", 0.1223, 0.125, 0.2735], ["Ge", 0.3778, 0.375, 0.2735], ["Si", 0.1223, 0.625, 0.2735], ["Ge", 0.3778, 0.875, 0.2735], ["Si", 0.6223, 0.125, 0.2735], ["Ge", 0.8778, 0.375, 0.2735], ["Si", 0.6223, 0.625, 0.2735], ["Ge", 0.8778, 0.875, 0.2735], ["Si", 0.0027, 0.0, 0.2344], ["Ge", 0.2472, 0.25, 0.2344], ["Si", 0.0027, 0.5, 0.2344], ["Ge", 0.2472, 0.75, 0.2344], ["Si", 0.5027, 0.0, 0.2344], ["Ge", 0.7472, 0.25, 0.2344], ["Si", 0.5027, 0.5, 0.2344], ["Ge", 0.7472, 0.75, 0.2344], ["Si", 0.1223, 0.375, 0.1953], ["Ge", 0.3778, 0.125, 0.1953], ["Si", 0.1223, 0.875, 0.1953], ["Ge", 0.3778, 0.625, 0.1953], ["Si", 0.6223, 0.375, 0.1953], ["Ge", 0.8778, 0.125, 0.1953], ["Si", 0.6223, 0.875, 0.1953], ["Ge", 0.8778, 0.625, 0.1953], ["Si", 0.0027, 0.25, 0.1563], ["Ge", 0.2472, 0.0, 0.1563], ["Si", 0.0027, 0.75, 0.1563], ["Ge", 0.2472, 0.5, 0.1563], ["Si", 0.5027, 0.25, 0.1563], ["Ge", 0.7472, 0.0, 0.1563], ["Si", 0.5027, 0.75, 0.1563], ["Ge", 0.7472, 0.5, 0.1563], ["Si", 0.1223, 0.125, 0.1172], ["Ge", 0.3778, 0.375, 0.1172], ["Si", 0.1223, 0.625, 0.1172], ["Ge", 0.3778, 0.875, 0.1172], ["Si", 0.6223, 0.125, 0.1172], ["Ge", 0.8778, 0.375, 0.1172], ["Si", 0.6223, 0.625, 0.1172], ["Ge", 0.8778, 0.875, 0.1172], ["Si", 0.0121, 0.0041, 0.0766], ["Ge", 0.2378, 0.2583, 0.078], ["Si", 0.9979, 0.5044, 0.0738], ["Ge", 0.2554, 0.7513, 0.0749], ["Si", 0.4985, 0.0056, 0.0813], ["Ge", 0.754, 0.247, 0.0766], ["Si", 0.5075, 0.4926, 0.0814], ["Ge", 0.7452, 0.7509, 0.0783], ["Si", 0.1262, 0.387, 0.0328], ["Ge", 0.3435, 0.0972, 0.0465], ["Si", 0.1867, 0.9364, 0.0428], ["Ge", 0.3926, 0.6078, 0.039], ["Si", 0.5953, 0.3477, 0.0429], ["Ge", 0.9048, 0.1401, 0.0371], ["Si", 0.6293, 0.8946, 0.0443], ["Ge", 0.8502, 0.6193, 0.0345], ["Si", 0.0318, 0.2486, 0.992], ["Ge", 0.2561, 0.9164, 0.979], ["Si", 0.9046, 0.7411, 0.9817], ["Ge", 0.2905, 0.4758, 0.9943], ["Si", 0.4596, 0.2263, 0.007], ["Ge", 0.7783, 0.9957, 0.0081], ["Si", 0.527, 0.805, 0.9959], ["Ge", 0.6703, 0.4939, 0.9991], ["O", 0.3951, 0.3623, 0.7153], ["P", 0.3695, 0.6013, 0.5937], ["O", 0.2923, 0.2865, 0.4294], ["O", 0.4795, 0.5037, 0.4342], ["O", 0.028, 0.4724, 0.5356], ["P", 0.1966, 0.1187, 0.9341], ["P", 0.9647, 0.8967, 0.747], ["P", 0.5599, 0.8797, 0.9172], ["O", 0.8385, 0.8387, 0.8443], ["O", 0.9865, 0.436, 0.4268], ["O", 0.84, 0.9503, 0.7288], ["O", 0.3458, 0.3581, 0.8605], ["O", 0.9094, 0.1642, 0.8105], ["O", 0.758, 0.1426, 0.4952], ["O", 0.5606, 0.3911, 0.8374], ["P", 0.8299, 0.1988, 0.8507], ["O", 0.0356, 0.2524, 0.5632], ["P", 0.0104, 0.07, 0.8105], ["P", 0.372, 0.2518, 0.8895], ["O", 0.7611, 0.3145, 0.8309], ["O", 0.7654, 0.4304, 0.6519], ["O", 0.971, 0.4184, 0.6783], ["P", 0.7246, 0.0241, 0.5083], ["O", 0.3505, 0.5049, 0.945], ["O", 0.5134, 0.2886, 0.4508], ["P", 0.5086, 0.4113, 0.7033], ["O", 0.0558, 0.8006, 0.8566], ["O", 0.3673, 0.5096, 0.5652], ["O", 0.7545, 0.2031, 0.6534], ["P", 0.9119, 0.0596, 0.7097], ["O", 0.5047, 0.4983, 0.6673], ["O", 0.1565, 0.8583, 0.4302], ["P", 0.3747, 0.2598, 0.4636], ["O", 0.3722, 0.3288, 0.9908], ["O", 0.975, 0.2287, 0.6391], ["P", 0.6364, 0.1245, 0.9442], ["O", 0.5805, 0.4886, 0.9497], ["O", 0.3263, 0.9445, 0.6058], ["O", 0.501, 0.9907, 0.4328], ["O", 0.3508, 0.6709, 0.5016], ["O", 0.8667, 0.8751, 0.9914], ["P", 0.8687, 0.1414, 0.637], ["P", 0.8949, 0.4242, 0.9564], ["O", 0.1188, 0.0443, 0.9111], ["O", 0.4567, 0.3222, 0.9189], ["O", 0.6048, 0.2672, 0.7769], ["O", 0.0011, 0.4304, 0.6076], ["O", 0.2521, 0.237, 0.9145], ["O", 0.2172, 0.6443, 0.9788], ["O", 0.5782, 0.4914, 0.7326], ["O", 0.7092, 0.4706, 0.7878], ["P", 0.468, 0.4612, 0.9276], ["O", 0.7939, 0.9157, 0.4859], ["O", 0.7759, 0.5198, 0.4301], ["O", 0.7305, 0.9909, 0.4236], ["O", 0.4267, 0.7095, 0.6848], ["O", 0.9921, 0.008, 0.8514], ["O", 0.8965, 0.037, 0.6653], ["O", 0.8185, 0.7849, 0.4288], ["P", 0.3788, 0.8539, 0.5816], ["O", 0.3488, 0.7336, 0.4313], ["O", 0.9893, 0.6281, 0.8965], ["O", 0.8922, 0.1838, 0.7204], ["O", 0.4769, 0.5198, 0.8872], ["P", 0.4349, 0.617, 0.6565], ["O", 0.8256, 0.6872, 0.9438], ["O", 0.1648, 0.598, 0.8511], ["O", 0.3588, 0.1467, 0.4836], ["O", 0.6209, 0.1574, 0.3927], ["P", 0.6739, 0.3223, 0.648], ["O", 0.1325, 0.1039, 0.8015], ["O", 0.5682, 0.0195, 0.9215], ["O", 0.5316, 0.7918, 0.468], ["O", 0.9658, 0.3049, 0.9531], ["O", 0.8486, 0.4016, 0.5551], ["O", 0.9206, 0.8851, 0.9091], ["P", 0.7056, 0.5344, 0.7481], ["P", 0.0522, 0.3582, 0.6456], ["O", 0.7445, 0.8919, 0.613], ["O", 0.8442, 0.4768, 0.9161], ["O", 0.4456, 0.8346, 0.9034], ["P", 0.6549, 0.3468, 0.8051], ["O", 0.973, 0.5203, 0.9723], ["O", 0.3756, 0.3874, 0.486], ["O", 0.6048, 0.323, 0.6137], ["O", 0.5814, 0.9957, 0.4987], ["O", 0.4782, 0.8526, 0.5549], ["O", 0.9956, 0.7712, 0.7454], ["O", 0.9625, 0.9544, 0.7873], ["P", 0.499, 0.9299, 0.4714], ["O", 0.6017, 0.4624, 0.4946], ["O", 0.724, 0.9884, 0.5495], ["O", 0.3953, 0.5432, 0.819], ["O", 0.3095, 0.728, 0.5836], ["O", 0.5092, 0.6634, 0.0058], ["O", 0.4004, 0.8718, 0.9928], ["O", 0.132, 0.615, 0.4072], ["P", 0.3849, 0.7534, 0.4721], ["O", 0.7996, 0.459, 0.7219], ["O", 0.3655, 0.9016, 0.4822], ["O", 0.7488, 0.0963, 0.8567], ["P", 0.718, 0.7757, 0.8575], ["O", 0.1351, 0.1007, 0.4111], ["O", 0.6016, 0.8234, 0.9561], ["P", 0.4405, 0.46, 0.8465], ["O", 0.6689, 0.2291, 0.9222], ["P", 0.8264, 0.9138, 0.4428], ["O", 0.8452, 0.6118, 0.5165], ["O", 0.1834, 0.7248, 0.9105], ["P", 0.82, 0.9407, 0.5832], ["O", 0.8513, 0.0917, 0.5983], ["P", 0.8517, 0.4982, 0.6817], ["P", 0.8534, 0.4199, 0.4419], ["O", 0.7261, 0.6623, 0.7491], ["P", 0.1057, 0.6832, 0.8752], ["O", 0.1369, 0.1699, 0.9715], ["P", 0.8888, 0.4904, 0.521], ["O", 0.8765, 0.4031, 0.4857], ["O", 0.9505, 0.9697, 0.4363], ["O", 0.4928, 0.6441, 0.6152], ["O", 0.5428, 0.1488, 0.9773], ["O", 0.0372, 0.7626, 0.9629], ["P", 0.9483, 0.8911, 0.8693], ["O", 0.7813, 0.3891, 0.9776], ["O", 0.8649, 0.6244, 0.6737], ["O", 0.6323, 0.7433, 0.829], ["O", 0.8112, 0.2936, 0.4291], ["O", 0.3134, 0.5713, 0.635], ["O", 0.42, 0.1413, 0.8747], ["P", 0.9882, 0.3732, 0.5666], ["O", 0.9302, 0.9016, 0.5649], ["O", 0.6141, 0.6562, 0.3975], ["P", 0.5074, 0.423, 0.4695], ["O", 0.0368, 0.9952, 0.721], ["O", 0.7419, 0.0571, 0.963], ["O", 0.9157, 0.2527, 0.8771], ["O", 0.3039, 0.047, 0.9521], ["O", 0.6061, 0.3177, 0.6874], ["P", 0.8579, 0.6149, 0.9089], ["O", 0.6773, 0.8496, 0.8926], ["O", 0.7717, 0.6483, 0.877], ["P", 0.171, 0.7432, 0.9545]]}, "structure_after_r2scan": {"lattice_angstrom": [[11.106, 0.0, 0.0], [0.0, 11.106, 0.0], [0.0, 0.0, 35.534]], "sites_fractional": [["Si", 0.083, 0.9595, 0.4097], ["Ge", 0.2372, 0.2018, 0.3885], ["Si", 0.0403, 0.5064, 0.3905], ["Ge", 0.2233, 0.7385, 0.3997], ["Si", 0.5938, 0.0086, 0.397], ["Ge", 0.7524, 0.239, 0.3835], ["Si", 0.5328, 0.5325, 0.3925], ["Ge", 0.7481, 0.7234, 0.3824], ["Si", 0.1325, 0.3605, 0.3525], ["Ge", 0.3994, 0.0963, 0.3556], ["Si", 0.1092, 0.8822, 0.3482], ["Ge", 0.3758, 0.6258, 0.3538], ["Si", 0.6215, 0.3814, 0.3516], ["Ge", 0.9, 0.1092, 0.352], ["Si", 0.6364, 0.8735, 0.3491], ["Ge", 0.8938, 0.6049, 0.3509], ["Si", 0.0033, 0.2492, 0.3125], ["Ge", 0.2501, 0.0027, 0.3131], ["Si", 0.999, 0.7461, 0.312], ["Ge", 0.2489, 0.4984, 0.3138], ["Si", 0.4971, 0.2469, 0.3147], ["Ge", 0.7549, 0.0061, 0.3116], ["Si", 0.4999, 0.7515, 0.3137], ["Ge", 0.7477, 0.4986, 0.3119], ["Si", 0.1223, 0.125, 0.2735], ["Ge", 0.3778, 0.375, 0.2735], ["Si", 0.1223, 0.625, 0.2735], ["Ge", 0.3778, 0.875, 0.2735], ["Si", 0.6223, 0.125, 0.2735], ["Ge", 0.8778, 0.375, 0.2735], ["Si", 0.6223, 0.625, 0.2735], ["Ge", 0.8778, 0.875, 0.2735], ["Si", 0.0027, 0.0, 0.2344], ["Ge", 0.2472, 0.25, 0.2344], ["Si", 0.0027, 0.5, 0.2344], ["Ge", 0.2472, 0.75, 0.2344], ["Si", 0.5027, 0.0, 0.2344], ["Ge", 0.7472, 0.25, 0.2344], ["Si", 0.5027, 0.5, 0.2344], ["Ge", 0.7472, 0.75, 0.2344], ["Si", 0.1223, 0.375, 0.1953], ["Ge", 0.3778, 0.125, 0.1953], ["Si", 0.1223, 0.875, 0.1953], ["Ge", 0.3778, 0.625, 0.1953], ["Si", 0.6223, 0.375, 0.1953], ["Ge", 0.8778, 0.125, 0.1953], ["Si", 0.6223, 0.875, 0.1953], ["Ge", 0.8778, 0.625, 0.1953], ["Si", 0.0027, 0.25, 0.1563], ["Ge", 0.2472, 0.0, 0.1563], ["Si", 0.0027, 0.75, 0.1563], ["Ge", 0.2472, 0.5, 0.1563], ["Si", 0.5027, 0.25, 0.1563], ["Ge", 0.7472, 0.0, 0.1563], ["Si", 0.5027, 0.75, 0.1563], ["Ge", 0.7472, 0.5, 0.1563], ["Si", 0.1223, 0.125, 0.1172], ["Ge", 0.3778, 0.375, 0.1172], ["Si", 0.1223, 0.625, 0.1172], ["Ge", 0.3778, 0.875, 0.1172], ["Si", 0.6223, 0.125, 0.1172], ["Ge", 0.8778, 0.375, 0.1172], ["Si", 0.6223, 0.625, 0.1172], ["Ge", 0.8778, 0.875, 0.1172], ["Si", 0.0107, 0.0019, 0.0769], ["Ge", 0.2392, 0.2556, 0.078], ["Si", 0.9986, 0.5058, 0.0747], ["Ge", 0.2554, 0.7471, 0.0752], ["Si", 0.4983, 0.0044, 0.0815], ["Ge", 0.7538, 0.2435, 0.0771], ["Si", 0.5081, 0.4892, 0.0806], ["Ge", 0.7468, 0.7479, 0.0781], ["Si", 0.118, 0.38, 0.0339], ["Ge", 0.3429, 0.0931, 0.0459], ["Si", 0.1855, 0.9323, 0.0438], ["Ge", 0.3807, 0.596, 0.0382], ["Si", 0.5993, 0.3432, 0.0427], ["Ge", 0.8946, 0.1269, 0.0362], ["Si", 0.6208, 0.8856, 0.044], ["Ge", 0.844, 0.6027, 0.0366], ["Si", 0.0238, 0.2395, 0.9943], ["Ge", 0.2419, 0.9054, 0.9792], ["Si", 0.8928, 0.7234, 0.9836], ["Ge", 0.2817, 0.4573, 0.9935], ["Si", 0.4625, 0.2202, 0.007], ["Ge", 0.7673, 0.9835, 0.0059], ["Si", 0.512, 0.8002, 0.9956], ["Ge", 0.668, 0.4973, 0.9993], ["O", 0.3259, 0.3447, 0.713], ["P", 0.3009, 0.6169, 0.6004], ["O", 0.2828, 0.2824, 0.4313], ["O", 0.4864, 0.4911, 0.4346], ["O", 0.9902, 0.4864, 0.5385], ["P", 0.1544, 0.1026, 0.9364], ["P", 0.9517, 0.8948, 0.7416], ["P", 0.5517, 0.8599, 0.9177], ["O", 0.8232, 0.8121, 0.8421], ["O", 0.9789, 0.4331, 0.4262], ["O", 0.822, 0.9628, 0.7336], ["O", 0.3025, 0.2992, 0.8513], ["O", 0.8775, 0.1091, 0.806], ["O", 0.7621, 0.1228, 0.5043], ["O", 0.5217, 0.3426, 0.8367], ["P", 0.7979, 0.1575, 0.8453], ["O", 0.0087, 0.2642, 0.5648], ["P", 0.9981, 0.0429, 0.8102], ["P", 0.3257, 0.2048, 0.8842], ["O", 0.7173, 0.2564, 0.8217], ["O", 0.702, 0.3999, 0.6499], ["O", 0.9059, 0.4257, 0.6767], ["P", 0.7283, 0.999, 0.5104], ["O", 0.2983, 0.4613, 0.9407], ["O", 0.507, 0.2721, 0.4492], ["P", 0.4415, 0.3925, 0.7029], ["O", 0.0393, 0.758, 0.8523], ["O", 0.2738, 0.5257, 0.5729], ["O", 0.6839, 0.1751, 0.653], ["P", 0.8855, 0.0676, 0.7101], ["O", 0.4424, 0.4852, 0.668], ["O", 0.1612, 0.8554, 0.4307], ["P", 0.3687, 0.249, 0.4639], ["O", 0.3712, 0.3186, 0.991], ["O", 0.8916, 0.2397, 0.636], ["P", 0.6229, 0.1104, 0.9419], ["O", 0.5301, 0.4571, 0.9383], ["O", 0.2433, 0.9731, 0.6023], ["O", 0.4983, 0.979, 0.4329], ["O", 0.3799, 0.6541, 0.5072], ["O", 0.8507, 0.8587, 0.9894], ["P", 0.8079, 0.1314, 0.6373], ["P", 0.8826, 0.4027, 0.958], ["O", 0.0456, 0.0359, 0.9274], ["O", 0.405, 0.2813, 0.9128], ["O", 0.5433, 0.2316, 0.7728], ["O", 0.9493, 0.4358, 0.6085], ["O", 0.1987, 0.1986, 0.9061], ["O", 0.2214, 0.6355, 0.977], ["O", 0.5118, 0.4649, 0.7337], ["O", 0.6558, 0.4285, 0.7858], ["P", 0.4162, 0.4235, 0.9206], ["O", 0.7997, 0.9031, 0.4841], ["O", 0.7642, 0.5069, 0.4261], ["O", 0.7278, 0.9817, 0.4231], ["O", 0.4113, 0.7059, 0.6887], ["O", 0.986, 0.9716, 0.8499], ["O", 0.8538, 0.0374, 0.6667], ["O", 0.8224, 0.7767, 0.4268], ["P", 0.3136, 0.8777, 0.5854], ["O", 0.3402, 0.7058, 0.4374], ["O", 0.9832, 0.5972, 0.8984], ["O", 0.8681, 0.194, 0.7183], ["O", 0.405, 0.476, 0.8787], ["P", 0.3914, 0.6159, 0.6602], ["O", 0.8188, 0.6654, 0.9453], ["O", 0.1659, 0.5667, 0.8567], ["O", 0.352, 0.1353, 0.4834], ["O", 0.6216, 0.1495, 0.3932], ["P", 0.6051, 0.2964, 0.6472], ["O", 0.1124, 0.1031, 0.8064], ["O", 0.5571, 0.0001, 0.9206], ["O", 0.5369, 0.7772, 0.4659], ["O", 0.9526, 0.2824, 0.9544], ["O", 0.8131, 0.3987, 0.5522], ["O", 0.9165, 0.8424, 0.9062], ["P", 0.6416, 0.5034, 0.7487], ["P", 0.9867, 0.3548, 0.6462], ["O", 0.7976, 0.8429, 0.6097], ["O", 0.8329, 0.4541, 0.9176], ["O", 0.4386, 0.8108, 0.9044], ["P", 0.6038, 0.3012, 0.8016], ["O", 0.9644, 0.4969, 0.9733], ["O", 0.3802, 0.3757, 0.4868], ["O", 0.5345, 0.2966, 0.6132], ["O", 0.5859, 0.9775, 0.4981], ["O", 0.4267, 0.8725, 0.565], ["O", 0.9676, 0.7713, 0.7306], ["O", 0.9841, 0.9242, 0.7834], ["P", 0.5021, 0.9141, 0.4707], ["O", 0.61, 0.4345, 0.4933], ["O", 0.7242, 0.9367, 0.5488], ["O", 0.3583, 0.4757, 0.8071], ["O", 0.2525, 0.749, 0.5912], ["O", 0.4817, 0.6618, 0.0037], ["O", 0.3949, 0.8816, 0.989], ["O", 0.1257, 0.6111, 0.4074], ["P", 0.394, 0.7338, 0.4755], ["O", 0.7299, 0.4344, 0.7192], ["O", 0.3724, 0.8827, 0.4843], ["O", 0.7256, 0.0524, 0.8558], ["P", 0.7053, 0.7485, 0.8584], ["O", 0.1338, 0.0955, 0.4103], ["O", 0.5951, 0.8106, 0.957], ["P", 0.3925, 0.4065, 0.8395], ["O", 0.6467, 0.2127, 0.9178], ["P", 0.8266, 0.9061, 0.4407], ["O", 0.8029, 0.611, 0.5148], ["O", 0.1643, 0.7205, 0.9105], ["P", 0.8357, 0.9272, 0.5809], ["O", 0.7968, 0.073, 0.5997], ["P", 0.7749, 0.4831, 0.6794], ["P", 0.846, 0.4139, 0.4405], ["O", 0.6632, 0.6304, 0.7522], ["P", 0.097, 0.6548, 0.8769], ["O", 0.1424, 0.1764, 0.9748], ["P", 0.8546, 0.4933, 0.52], ["O", 0.8666, 0.408, 0.4844], ["O", 0.9505, 0.9625, 0.4339], ["O", 0.4359, 0.6377, 0.617], ["O", 0.5314, 0.1359, 0.9755], ["O", 0.0288, 0.74, 0.9665], ["P", 0.9379, 0.8534, 0.8662], ["O", 0.7696, 0.3709, 0.9795], ["O", 0.7647, 0.6097, 0.6715], ["O", 0.6168, 0.7125, 0.8313], ["O", 0.8097, 0.2835, 0.4302], ["O", 0.2562, 0.5955, 0.6436], ["O", 0.3744, 0.0898, 0.8733], ["P", 0.9514, 0.3808, 0.5671], ["O", 0.9493, 0.9449, 0.5611], ["O", 0.6116, 0.6534, 0.3968], ["P", 0.5111, 0.4042, 0.4688], ["O", 0.0133, 0.0037, 0.7167], ["O", 0.7327, 0.0507, 0.9611], ["O", 0.8838, 0.2254, 0.8681], ["O", 0.2676, 0.0246, 0.9457], ["O", 0.5382, 0.2981, 0.6865], ["P", 0.8502, 0.5917, 0.9107], ["O", 0.6695, 0.8258, 0.8933], ["O", 0.7665, 0.6264, 0.8781], ["P", 0.1613, 0.7317, 0.9552]]}, "definitions": "The barrier for holes is the channel's valence edge less the insulator's, and that for electrons is the insulator's conduction edge less the channel's. By our own rule, the glass's valence edge passes over one filled level for every 20 anions, which in oxides usually puts it 0.2 to 0.7 eV under the highest, and with nitrogen can put it further. Its conduction edge passes over up to as many empty levels that are spread over fewer than ten atoms.", "run_times": ["r²SCAN and HSE06 on the channel's crystal in our DFT code (8 atoms): 40 s on 16 vCPUs (AMD EPYC).", "melt, quench and vibrations of the glass with PET-MAD, 6 runs (112 atoms): 2,227 to 4,585 s each on 4 vCPUs (AMD EPYC).", "r²SCAN relaxation of the glass in our DFT code, 6 runs (112 atoms): 419 to 1,302 s each on 16 vCPUs (AMD EPYC, Intel Xeon).", "levels of the glass in our DFT code, once with HSE06 and twice with dielectric-dependent PBE0, 6 runs (112 atoms): 231 to 445 s each on 16 vCPUs (AMD EPYC, Intel Xeon).", "melt and quench of the insulator on the channel with PET-MAD, 10 runs (230 atoms): 1,187 to 2,757 s each on 16 vCPUs (AMD EPYC).", "r²SCAN relaxation of the stack in our DFT code, 10 runs (230 atoms): 268 to 618 s each on 16 vCPUs (AMD EPYC, Intel Xeon)."]}